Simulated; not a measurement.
{"material": "perovskite SrTiO₃ with 1 Ba for Sr in 4 formula units, as a (111) film clamped to the lattice of SrRuO₃", "wanted": "its permittivity, soft modes and gap, as a capacitor's dielectric", "series": ["perovskite SrTiO₃ with 1 Ba for Sr in 4 formula units, as a (hkl) film clamped to the lattice of SrRuO₃: the film's plane changes", "perovskite SrTiO₃ with n times 1 Ba for Sr, with its cations in a quasi-random order, as a (111) film clamped to the lattice of SrRuO₃: the share changes", "perovskite SrTiO₃ with n times 1 Ba for Sr, in the lowest arrangement found, as a (111) film clamped to the lattice of SrRuO₃: the share changes"], "method": "Plane-wave PAW DFT in VASP 6.6.1 (a patched build, r10), at 0 K and without spin, in a neutral periodic cell, Sr₃BaTi₄O₁₂. It has a cutoff of 600 eV, mostly the GW potentials, a correction for Pulay stress, and 16 k-points, moved a quarter of a step off Γ. The learned potential PET-MAD searched for distortions from 33 shaken starts, and PBEsol relaxed its lowest 2 minima and went on from the lowest. Each functional relaxed the atoms and the lattice itself, and went on downhill wherever a vibration at Γ was unstable, alone or with a strain, whose stiffness was taken from the learned potential. So only distortions with this cell's period were tried. The film is a bulk cell with no surfaces, which can stretch and shear out of its plane. Its strain is counted from the stress-free cell's lattice in the same functional, made cubic at its own volume, and is positive in tension. The electrode gives only its lattice, which is relaxed in that functional without spin. The misfit is between the two crystals' lattices, each averaged to its ideal phase's symmetry. Force constants are by central differences: along all 57 directions in PBEsol, and along the soft and polar ones (12 in r²SCAN+rVV10 and 14 in the LDA) in the others, with PBEsol's between the rest. Optical permittivities and Born charges are by perturbation theory, which VASP doesn't have for meta-GGAs. So each permittivity that is labelled r²SCAN+rVV10 has that functional's structure and forces, but PBEsol's optical part and Born charges on that structure. For fields of 1 MV/cm, the atoms are relaxed at fixed strain under the field's forces on their zero-field Born charges, with the symmetry that the field leaves. Gaps are on a finer mesh through Γ. A hybrid's is for the r²SCAN+rVV10 structure, as PBEsol's gap there plus the hybrid's change from it on a coarse mesh. The dielectric-dependent hybrid is PBE0 with its share of exact exchange set to 1 over PBEsol's mean optical permittivity there.", "definitions": "Permittivities are relative and at fixed strain, for one domain with classical ions at 0 K, and have no part from moving walls, hopping defects or carriers. a, b and c are the conventional axes of the ideal perovskite structure, as this cell deforms them. Where it shears them, values along a, b and c are along the three perpendicular directions that lie nearest to them. A mean is a third of the trace. A numerical range is for every force constant being 0.1 eV/Å² stiffer or softer, and a permittivity is given as over a value where a direction that carries a dipole is too flat to resolve. The permittivity between two fields is the change in electric displacement over the change in field, each applied to the relaxed cell. An axis's soft mode is the lowest transverse vibration that gives at least a tenth of the ions' permittivity along it, or else the one that gives most. Where several give about a tenth, a slight change in the forces can change which that is. Even with no strain, a film's plane can split equal vibrations, and so their share. A negative frequency is an imaginary one. A polar distortion is one that allows a polarisation which the ions on their ideal sites wouldn't, and may be only a dopant's off-centring. Shifts are from the nearest ideal sites, less the anions' mean shift. Their polarisation has no part from the electrons, and includes that of the atoms that move around a dopant or vacancy, which isn't ferroelectricity. Space groups hold within 0.012 Å, and coordinations are Hoppe's effective ones. A cell's framework is the bonds of the cations on Ti's sites, up to 1.3 times each one's mean length. The cell counts as its phase while it keeps most of the ideal framework's bonds, gains few others, and keeps roughly its shape, so it may be tilted, distorted, or rebuilt around a dopant.", "known_errors": ["Against measurements, where the first method is judged by marks that were set beforehand. In these checks alone, a cell with any polar distortion counts as having a 1/ε of 0, since none of the measured crystals is ferroelectric.", "1/ε of titanates and KTaO₃ at room temperature, in r²SCAN+rVV10, PBEsol and the LDA: 5 values are off by a mean 46%, 61% and 32%, or with signs −43%, −61% and −12% (mark 20%). That misses. Scored again afterwards, with each polar cell's own permittivity: 5 values are off by a mean 36%, 42% and 32%, or with signs −33%, −41% and −12%.", "1/ε of rutile, titanates and BaZrO₃ under 50 K, in r²SCAN+rVV10, PBEsol and the LDA: 6 values are off by a mean 32%, 49% and 31%, or with signs −27%, −49% and −2.7% (mark 20%). That misses.", "1/ε between undoped oxides or their axes, in r²SCAN+rVV10, PBEsol and the LDA: 20 changes are off by 23%, 24% and 26% of their mean size (mark 50%); the sign is right in 20, 20 and 20 of 20 (mark 80%). That passes. Scored again afterwards, with each polar cell's own permittivity: 20 changes are off by 24%, 26% and 26% of their mean size; the sign is right in 20, 19 and 20 of 20.", "1/ε with doping or alloying, in rutile, perovskites and MgO, where Al in rutile has only a sign, in r²SCAN+rVV10, PBEsol and the LDA: 7 changes are off by 132%, 122% and 136% of their mean size (mark 50%); the sign is right in 8, 5 and 7 of 10 (mark 80%). That misses. Scored again afterwards, with each polar cell's own permittivity: 7 changes are off by 62%, 72% and 63% of their mean size; the sign is right in 8, 6 and 7 of 10.", "Whether a crystal, alloy or strained film is ferroelectric when cold, in r²SCAN+rVV10, PBEsol and the LDA: it's right in 17, 15 and 17 of 19 (mark 80%). That passes.", "Anatase's soft mode under strain, with no measurement on strained rutile, in r²SCAN+rVV10, PBEsol and the LDA: 3 changes are off by 113%, 121% and 62% of their mean size (mark 50%); the sign is right in 3, 3 and 3 of 3 (mark 100%). That misses.", "SrTiO₃'s permittivity between ±1 MV/cm at room temperature, from a fit that is probably extrapolated, and which of two directions in rutile a field lowers more, in r²SCAN+rVV10, PBEsol and the LDA: 1 value is off by 39%, 54% and 17%, or with signs 39%, 54% and 17% (mark 30%); the sign is right in 1, 1 and 1 of 1 (mark 100%). That misses.", "Undoped oxides' soft modes at room temperature, in r²SCAN+rVV10, PBEsol and the LDA: 11 values are off by a mean 17%, 27% and 15%, or with signs −14%, −27% and −9% (mark 15%). That misses.", "Lattice constants from rutile to RuO₂, IrO₂ and SnO₂, in r²SCAN+rVV10, PBEsol and the LDA: 6 changes are off by 10%, 17% and 16% of their mean size (mark 20%); the sign is right in 6, 6 and 6 of 6 (mark 100%). That passes.", "Undoped oxides' lattice constants at room temperature, in r²SCAN+rVV10, PBEsol and the LDA: 12 values are off by a mean 0.2%, 0.3% and 1.2%, or with signs −0.2%, −0.3% and −1.2% (mark 0.5%). That passes.", "Undoped oxides' optical permittivity, which for the first method is PBEsol's on its structure, in r²SCAN+rVV10, PBEsol and the LDA: 7 values are off by a mean 15%, 16% and 15%, or with signs 15%, 16% and 15% (mark 10%). That misses.", "Undoped oxides' gaps, mostly optical ones, in HSE06, the dielectric-dependent hybrid, r²SCAN+rVV10, PBEsol and the LDA: 18 values are off by a mean 8%, 6%, 29%, 42% and 40%, or with signs −2.6%, 3.0%, −29%, −42% and −40% (mark 10%); 11 changes are off by 38%, 20%, 38%, 48% and 43% of their mean size (mark 50%); the sign is right in 10, 11, 10, 9 and 10 of 11 (mark 80%). That passes.", "Undoped SrTiO₃ is slightly ferroelectric here in r²SCAN+rVV10 and PBEsol, but not in the LDA, so a change that undoes this can raise its permittivity. The real crystal isn't polar even when cold, because of its ions' quantum motion, which is left out here.", "A ferroelectric cell's permittivity is that of one frozen domain. So a dopant or strain that makes it more polar can lower it here, and yet raise it at room temperature, by bringing the Curie point nearer. No such permittivity has a check against measurements.", "A finer k-mesh moved a soft mode's force constant by up to 0.1 eV/Å² in rutile, anatase and SrTiO₃, which is about 3% of a permittivity of 100, and 30% of one of 1,000. Equivalent axes can differ by as much. Four cases were repeated whole on finer meshes, which moved their gaps by under 1%.", "In the first 63 repeats in Quantum ESPRESSO, with other potentials, PBEsol's 1/ε differed by a median 3%. Soft crystals differed more: KTaO₃'s permittivity was about 330 here and 2,500 there, and BaO's 109 and 75.", "A doped cell is one arrangement, and not an average over them. So the arrangement, and the cell's shape, can decide the sign of a change, and of a trend with the share.", "The learned potential slightly favours polar forms. Of the first 135 cells that were searched again from another seed, two ended lower, by 1 and 4 meV per formula unit. "], "doubts": ["Some of these results are doubtful; see the notes after them."], "static_permittivity_normal_to_the_film": {"r²SCAN+rVV10": 137, "PBEsol": 117, "LDA": 840}, "static_permittivity_along_a_b_c": {"r²SCAN+rVV10": [190, 190, 281], "PBEsol": [167, 167, 226], "LDA": [466, 466, 1900]}, "mean_static_permittivity": {"r²SCAN+rVV10": 220, "PBEsol": 187, "LDA": 940}, "principal_static_permittivities": {"r²SCAN+rVV10": [128, 227, 306], "PBEsol": [112, 199, 249], "LDA": [378, 550, 1900]}, "optical_permittivity_along_a_b_c": {"PBEsol on the r²SCAN+rVV10 structure": [6.21, 6.21, 6.27], "PBEsol": [6.16, 6.16, 6.22], "LDA": [6.36, 6.36, 6.41]}, "normal to the film": {"static_permittivity's_numerical_range": {"r²SCAN+rVV10": [130, 145], "PBEsol": [111, 123], "LDA": [570, 2350]}, "permittivity_between_fields_of_±1_MV_per_cm": {"r²SCAN+rVV10": 332, "PBEsol": 357, "LDA": 293}, "polarisation_gained_in_each_field_uC_per_cm2": {"r²SCAN+rVV10": [8.06, 50.64], "PBEsol": [7.46, 55.57], "LDA": [15.9, 35.88]}, "energy_stored_in_each_field_J_per_cm3": {"r²SCAN+rVV10": [3.61, 3.48], "PBEsol": [3.39, 3.43], "LDA": [5.68, 5.67]}}, "soft_mode_along_a_b_c_per_cm": {"r²SCAN+rVV10": [87, 87, 87], "PBEsol": [97, 97, 89], "LDA": [66, 66, 36]}, "its_share_of_the_ions'_permittivity": {"r²SCAN+rVV10": [0.1, 0.1, 0.83], "PBEsol": [0.38, 0.38, 0.65], "LDA": [0.54, 0.54, 0.98]}, "the_cell's_lowest_and_highest_optical_vibration_per_cm": {"PBEsol": [40, 820]}, "gap_eV": {"r²SCAN+rVV10": 2.38, "PBEsol": 2.01, "LDA": 1.87, "HSE06": 3.49, "dielectric-dependent hybrid": 3.43}, "dielectric-dependent_hybrid's_share_of_exact_exchange": 0.161, "space_group": {"r²SCAN+rVV10": "Pm, with a polar distortion", "PBEsol": "Pm, with a polar distortion", "LDA": "Pm, with a polar distortion"}, "a_b_c_A": {"r²SCAN+rVV10": [3.919, 3.919, 3.916], "PBEsol": [3.911, 3.911, 3.908], "LDA": [3.874, 3.874, 3.87]}, "angles_deg": {"r²SCAN+rVV10": [89.8, 89.8, 89.7], "PBEsol": [89.7, 89.7, 89.7], "LDA": [89.8, 89.8, 89.7]}, "volume_per_formula_unit_A3": {"r²SCAN+rVV10": 60.13, "PBEsol": 59.79, "LDA": 58.07}, "mean_polar_shift_of_Ti_along_a_b_c_A": {"r²SCAN+rVV10": [0.056, 0.056, 0.045], "PBEsol": [0.062, 0.062, 0.053], "LDA": [0.031, 0.031, 0.006]}, "polarisation_of_the_ions'_shifts_by_formal_charges_uC_per_cm2": {"r²SCAN+rVV10": 13.2, "PBEsol": 15.4, "LDA": 6.9}, "mean_angle_at_the_anions_that_join_octahedra_deg": {"r²SCAN+rVV10": 175.7, "PBEsol": 175.0, "LDA": 176.4}, "as_a_film": {"normal_along_a_b_c": [0.58, 0.58, 0.58], "electrode's_a_A": {"r²SCAN+rVV10": [3.91], "PBEsol": [3.9], "LDA": [3.864]}, "strain_of_a_that_sets_the_plane_percent": {"r²SCAN+rVV10": [-0.37], "PBEsol": [-0.45], "LDA": [-0.39]}, "mean_stress_in_the_plane_GPa": {"r²SCAN+rVV10": -1.2, "PBEsol": -1.4, "LDA": -1.4}, "energy_over_the_stress-free_cell_meV_per_formula_unit": {"r²SCAN+rVV10": 1.5, "PBEsol": 2.1, "LDA": 1.9}}, "what_explains_them_in_r²SCAN+rVV10": {"by_element": {"Ba": {"mean_bond_A": 2.792, "shortest_bond_A": 2.741, "coordination": 12.0, "largest_shift_A": 0.05, "mean_PBEsol_born_charge_along_a_b_c_e": [2.77, 2.77, 2.74]}, "Sr": {"mean_bond_A": 2.759, "shortest_bond_A": 2.694, "coordination": 11.9, "largest_shift_A": 0.08, "mean_PBEsol_born_charge_along_a_b_c_e": [2.57, 2.57, 2.57]}, "Ti": {"mean_bond_A": 1.951, "shortest_bond_A": 1.895, "coordination": 5.8, "largest_shift_A": 0.1, "mean_PBEsol_born_charge_along_a_b_c_e": [6.96, 6.96, 7.06]}, "O": {"largest_shift_A": 0.04, "mean_PBEsol_born_charge_along_a_b_c_e": [-3.19, -3.19, -3.23]}}, "framework's_bonds": {"ideal": 24, "lost": 0, "new": 0}, "valence_edge": {"over_the_mean_potential_at_the_oxygen_cores_eV": 122.19, "elements'_shares": {"O": 0.99}}, "conduction_edge": {"over_the_mean_potential_at_the_oxygen_cores_eV": 124.57, "elements'_shares": {"Ti": 0.93}}}, "changes": {"from": "perovskite SrTiO₃ with 1 Ba for Sr in 4 formula units, as a (111) film at 0% biaxial strain", "1000 over the static permittivity normal to the film": {"r²SCAN+rVV10": 3.1, "PBEsol": 3.7, "LDA": -0.8, "methods_agree_on_the_sign": "no"}, "1000 over the mean static permittivity": {"r²SCAN+rVV10": -0.5, "PBEsol": -0.3, "LDA": -1.2, "methods_agree_on_the_sign": "too close to tell"}, "the permittivity between fields of ±1 MV/cm normal to the film": {"r²SCAN+rVV10": -16.0, "PBEsol": -16.0, "LDA": -11.0, "methods_agree_on_the_sign": "yes"}, "the gap, in eV": {"r²SCAN+rVV10": -0.02, "PBEsol": -0.01, "LDA": -0.03, "HSE06": -0.02, "dielectric-dependent hybrid": -0.02, "methods_agree_on_the_sign": "too close to tell"}}, "r²SCAN+rVV10_structure": {"cell_A": [[3.928, 3.928, 0.012], [3.91, -3.91, 0.0], [-0.019, -0.019, -7.831]], "fractional_positions": {"Ba": "0.0028 0.0000 0.4988", "Sr": "0.0060 0.0000 0.9977; 0.5067 0.5000 0.4971; 0.5062 0.5000 0.9978", "Ti": "0.0099 0.5000 0.7489; 0.0091 0.5000 0.2436; 0.5094 0.0000 0.7487; 0.5086 0.0000 0.2436", "O": "0.9964 0.5000 0.5026; 0.9927 0.5000 0.0018; 0.2467 0.2521 0.7572; 0.4963 0.0000 0.5025; 0.2471 0.2523 0.2467; 0.4960 0.0000 0.0018; 0.2467 0.7479 0.7572; 0.2471 0.7477 0.2467; 0.7432 0.2514 0.7553; 0.7432 0.7486 0.7553; 0.7428 0.2519 0.2483; 0.7428 0.7481 0.2483"}}, "notes_on_the_results": {"doubts": ["In the LDA a vibration that carries a dipole is so soft that the static permittivity normal to the film is uncertain by more than 20%.", "The functionals differ more than twofold on the static permittivity normal to the film.", "The functionals differ more than twofold on the polarisation of its ions' shifts, so their static permittivities are for different states.", "The dopants have one of several orientations to the film, the same at every strain. In the stress-free cell, PBEsol's permittivity is 132 normal to this plane, and 132 to 272 over the planes that are equivalent without dopants or distortions.", "In r²SCAN+rVV10, PBEsol and the LDA a field of 1 MV/cm seems to switch the cell to another polarisation or form, which may even lie slightly lower, so the permittivity between the fields includes that jump, and may not be reversible.", "In r²SCAN+rVV10, PBEsol and the LDA the cell is polar, so its permittivity may be a frozen ferroelectric's, and far from that at room temperature.", "In the LDA a vibration is so flat that the space group, and the directions of any tilts or polarisation, aren't settled."]}, "run_times": ["a search with the learned potential PET-MAD, 3 runs (20 atoms): 77 to 105 s each on 16 vCPUs (AMD EPYC, Intel Xeon).", "PBEsol relaxation in VASP, 6 runs (20 atoms): 165 to 1,332 s each on 16 vCPUs (AMD EPYC, Intel Xeon).", "PBEsol forces on displaced atoms in VASP, 8 runs (20 atoms): 679 to 1,272 s each on 16 vCPUs (AMD EPYC, Intel Xeon).", "r²SCAN+rVV10 relaxation in VASP, 3 runs (20 atoms): 1,082 to 2,132 s each on 16 vCPUs (AMD EPYC, Intel Xeon).", "PBEsol permittivity and Born charges by perturbation theory in VASP, 3 runs (20 atoms): 739 to 1,253 s each on 16 vCPUs (AMD EPYC, Intel Xeon).", "r²SCAN+rVV10 forces on displaced atoms in VASP, 7 runs (20 atoms): 598 to 908 s each on 16 vCPUs (AMD EPYC, Intel Xeon).", "r²SCAN+rVV10 relaxation under constant forces in VASP, 5 runs (20 atoms): 737 to 1,366 s each on 16 vCPUs (AMD EPYC, Intel Xeon).", "r²SCAN+rVV10 levels on a fine mesh in VASP (20 atoms): 355 s on 16 vCPUs (AMD EPYC).", "PBEsol relaxation under constant forces in VASP, 2 runs (20 atoms): 427 to 699 s each on 16 vCPUs (AMD EPYC).", "PBEsol levels on a fine mesh in VASP, 3 runs (20 atoms): 169 to 216 s each on 16 vCPUs (AMD EPYC).", "LDA relaxation in VASP, 3 runs (20 atoms): 391 to 1,963 s each on 16 vCPUs (AMD EPYC).", "LDA forces on displaced atoms in VASP, 3 runs (20 atoms): 221 to 942 s each on 16 vCPUs (AMD EPYC, Intel Xeon).", "LDA permittivity and Born charges by perturbation theory in VASP (20 atoms): 882 s on 16 vCPUs (AMD EPYC).", "LDA relaxation under constant forces in VASP, 2 runs (20 atoms): 345 to 397 s each on 16 vCPUs (AMD EPYC, Intel Xeon).", "LDA levels on a fine mesh in VASP (20 atoms): 203 s on 16 vCPUs (AMD EPYC).", "HSE06 single point in VASP, 2 runs (20 atoms): 311 to 399 s each on 32 vCPUs (AMD EPYC, Intel Xeon).", "dielectric-dependent hybrid single point in VASP (20 atoms): 281 s on 32 vCPUs (Intel Xeon)."]}